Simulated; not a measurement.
{"formula": "ZrTiN2", "space_group": "R-3m", "property": "band gap", "method": {"name": "HSE06, without phonons or spin–orbit coupling", "program": "dft", "known_error": "In our tests HSE06 closed several narrow gaps, of up to 0.3 eV, and an optical one of 0.75 eV. A zero can also be false where the real crystal has a lower symmetry."}, "notes": ["The calculation keeps the crystal's symmetry, so it could miss a gap that needs orbitals or charges to order, or atoms to pair."], "caution": "The crystal's structure or ground state is in some doubt; see the notes after the results.", "values": {"band_gap_eV": 0.0}, "structure": {"cell": {"a": 3.129, "c": 15.261}, "sites": [["Zr", "3a", 0, 0, 0], ["Ti", "3b", 0, 0, 0.5], ["N", "6c", 0, 0, 0.2445]], "relaxed_in": "r²SCAN", "starting_structure": "a calculated one from the Materials Project"}, "ground_state": {"method": "r²SCAN", "program": "dft", "energy_above_hull_meV_per_atom": 60, "band_gap_eV": 0.0, "magnetic_order": "none"}, "notes_on_the_results": {"notes": ["The remaining notes are on the crystal's structure and ground state.", "Learned potentials relaxed some other structures of this formula and put them higher, and DFT didn't calculate them, so one may still be lower."]}, "run_times": {"this_property": ["HSE06 single point with band energies (4 atoms, 432 k-points, bands at 8 k-points): 44 s on 16 vCPUs (Intel Xeon).", "HSE06 single point (4 atoms, 432 k-points): 16 s on 16 vCPUs (AMD EPYC).", "Together these used 16 vCPU-minutes."]}}